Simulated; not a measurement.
{"material": "amorphous Ta₀.₇Zr₀.₃O₂.₃₅ on SiGe", "family": "amorphous insulators on silicon, germanium and other cubic channels", "design": {"channel": "SiGe", "host": "Ta", "guest": "Zr", "share": 0.3, "nitrogen": 0}, "what": "one periodic stack of amorphous Ta₀.₇Zr₀.₃O₂.₃₅ and SiGe(001), with two interfaces", "formula": "Ta24Zr10Ge44O96Si44", "method": "A stack is periodic, with two abrupt interfaces on SiGe(001), and has no native oxide, interlayer, hydrogen or fixed charge. The insulator has just enough extra anions to take the electrons of the faces' cut bonds. The channel is an unstrained, ordered cell of eight atoms, and not a random alloy. The insulator was melted and quenched between the faces by the learned potential PET-MAD, with every mass set to 25 u, under restraints that keep the channel whole, its back bonds free of anions, the anions apart and the film unpolarised. Then r²SCAN relaxed it for up to about eight steps at one k-point, with the channel's inner planes held, and lined up the two sides by the potentials at their atoms. The insulator's edges are medians over 6 cells of the glass alone, which PET-MAD quenched and r²SCAN relaxed. They are from PBE0 with 1/ε∞ of exact exchange, in one snapshot of PET-MAD's zero-point and 300 K vibrations. The channel's edges are HSE06's at r²SCAN's lattice, with the valence edge raised as spin–orbit coupling raises r²SCAN's. The code is our DFT code, but for the channel's lattice and spin–orbit shift and the glass's ε∞, which are VASP's.", "check_against_measurements": {"summary": "This method failed its check, against internal photoemission from one group on 12 channels and photoemission from seven groups on silicon. Between channels, a change in the insulator's conduction edge over the channel's valence edge was 0.68 eV off (root mean square), where 0.5 was allowed and predicting no change gives 0.70. A change of insulator was 0.69 eV off for electrons, against 0.64, and 0.87 for holes, against 0.92. Without silica, both were about twice as far off as predicting no change. Against internal photoemission, the conduction edges of insulators other than silica lay 0.5 eV too low on silicon, on average, and 0.5 eV too high on germanium. Barriers for holes were 0.7 eV too high on average, and Al₂O₃'s and HfO₂'s on silicon 0.9 to 2.3 eV too high. Nine of the alloy channels weren't compared, SiGe among them. The channel's gap, which the barrier for electrons subtracts, is unchecked, as are the density, the permittivity and the bonds.", "properties": {}}, "caveats": ["The potential feels no long-range field, and it sets where the ions near the interface end up, and so the interface's dipole. Melting eight pairs again in r²SCAN moved their mean barriers by up to 0.7 eV, and the standard errors leave that out.", "A stack has a gap if r²SCAN gives it over 0.3 eV at its one k-point. The others are averaged in, and the mean is unsound if they are the majority.", "By our own rule, a cell is partly crystallised if its cations' strongest Bragg peak is over half a perfect crystal's. Glassy ones have 0.15 to 0.4 of it, and some lie between.", "The hybrid's gaps of these glasses can miss those of real films by about 2 eV either way. Silica's is 9.9 eV against a measured 8.9 (Afanas'ev and Stesmans, 2000)."], "this_stack": {"electron_barrier_ev": 0.936, "hole_barrier_ev": 3.73, "r2scan_gap_at_one_k_point_ev": 0.522}, "mean_of_all_stacks": {"electron_barrier_ev": 1.213, "hole_barrier_ev": 3.449, "percent_with_a_gap": 100.0}, "partly_crystallised": false, "strongest_bragg_peak_of_the_cations": 0.227, "mean_atom_of_the_channel_faces": {"bonds_to_insulator_anions": 2.125, "bonds_to_insulator_cations": 0.0, "bonds_along_the_face": 0.0, "share_with_under_four_bonds": 0.062}, "largest_force_left_ev_angstrom": 0.072, "quench_ps": 13.8, "structure_from_learned_potential": {"lattice_angstrom": [[11.106, 0.0, 0.0], [0.0, 11.106, 0.0], [0.0, 0.0, 31.316]], "sites_fractional": [["Si", 0.9158, 0.9891, 0.4709], ["Ge", 0.2664, 0.2591, 0.4328], ["Si", 0.9718, 0.4707, 0.4425], ["Ge", 0.2557, 0.776, 0.4377], ["Si", 0.4732, 0.9686, 0.4426], ["Ge", 0.7489, 0.2809, 0.4372], ["Si", 0.4323, 0.478, 0.4621], ["Ge", 0.7595, 0.7491, 0.4505], ["Si", 0.1151, 0.3752, 0.3967], ["Ge", 0.3814, 0.1095, 0.3947], ["Si", 0.1024, 0.8919, 0.4014], ["Ge", 0.3838, 0.6186, 0.4034], ["Si", 0.6049, 0.3935, 0.3964], ["Ge", 0.8805, 0.1169, 0.406], ["Si", 0.6249, 0.8676, 0.4017], ["Ge", 0.8779, 0.6252, 0.3998], ["Si", 0.999, 0.2419, 0.3559], ["Ge", 0.2395, 0.9935, 0.3539], ["Si", 0.0057, 0.751, 0.356], ["Ge", 0.2473, 0.5033, 0.3558], ["Si", 0.5047, 0.2485, 0.3542], ["Ge", 0.7464, 0.0006, 0.3575], ["Si", 0.5049, 0.7455, 0.3567], ["Ge", 0.7472, 0.502, 0.3544], ["Si", 0.1223, 0.125, 0.3103], ["Ge", 0.3778, 0.375, 0.3103], ["Si", 0.1223, 0.625, 0.3103], ["Ge", 0.3778, 0.875, 0.3103], ["Si", 0.6223, 0.125, 0.3103], ["Ge", 0.8778, 0.375, 0.3103], ["Si", 0.6223, 0.625, 0.3103], ["Ge", 0.8778, 0.875, 0.3103], ["Si", 0.0027, 0.0, 0.266], ["Ge", 0.2472, 0.25, 0.266], ["Si", 0.0027, 0.5, 0.266], ["Ge", 0.2472, 0.75, 0.266], ["Si", 0.5027, 0.0, 0.266], ["Ge", 0.7472, 0.25, 0.266], ["Si", 0.5027, 0.5, 0.266], ["Ge", 0.7472, 0.75, 0.266], ["Si", 0.1223, 0.375, 0.2216], ["Ge", 0.3778, 0.125, 0.2216], ["Si", 0.1223, 0.875, 0.2216], ["Ge", 0.3778, 0.625, 0.2216], ["Si", 0.6223, 0.375, 0.2216], ["Ge", 0.8778, 0.125, 0.2216], ["Si", 0.6223, 0.875, 0.2216], ["Ge", 0.8778, 0.625, 0.2216], ["Si", 0.0027, 0.25, 0.1773], ["Ge", 0.2472, 0.0, 0.1773], ["Si", 0.0027, 0.75, 0.1773], ["Ge", 0.2472, 0.5, 0.1773], ["Si", 0.5027, 0.25, 0.1773], ["Ge", 0.7472, 0.0, 0.1773], ["Si", 0.5027, 0.75, 0.1773], ["Ge", 0.7472, 0.5, 0.1773], ["Si", 0.1223, 0.125, 0.133], ["Ge", 0.3778, 0.375, 0.133], ["Si", 0.1223, 0.625, 0.133], ["Ge", 0.3778, 0.875, 0.133], ["Si", 0.6223, 0.125, 0.133], ["Ge", 0.8778, 0.375, 0.133], ["Si", 0.6223, 0.625, 0.133], ["Ge", 0.8778, 0.875, 0.133], ["Si", 0.0093, 0.9988, 0.0888], ["Ge", 0.2444, 0.2477, 0.0881], ["Si", 0.9972, 0.5088, 0.0902], ["Ge", 0.2484, 0.7467, 0.0854], ["Si", 0.4987, 0.0072, 0.0884], ["Ge", 0.7462, 0.2484, 0.087], ["Si", 0.5019, 0.5036, 0.0882], ["Ge", 0.7403, 0.7503, 0.0869], ["Si", 0.1191, 0.386, 0.0492], ["Ge", 0.3749, 0.1258, 0.0413], ["Si", 0.1154, 0.8741, 0.04], ["Ge", 0.405, 0.6476, 0.0411], ["Si", 0.6153, 0.3735, 0.0427], ["Ge", 0.8991, 0.1348, 0.0462], ["Si", 0.6116, 0.881, 0.0438], ["Ge", 0.876, 0.6293, 0.043], ["Si", 0.9918, 0.2855, 0.0011], ["Ge", 0.2654, 0.9789, 0.9953], ["Si", 0.9641, 0.7759, 0.9962], ["Ge", 0.2647, 0.5029, 0.0101], ["Si", 0.4619, 0.2838, 0.9983], ["Ge", 0.7709, 0.9963, 0.0092], ["Si", 0.5054, 0.86, 0.9784], ["Ge", 0.7684, 0.4771, 0.0003], ["O", 0.0055, 0.2091, 0.7586], ["Zr", 0.6249, 0.3792, 0.5385], ["Ta", 0.1764, 0.562, 0.5175], ["O", 0.3687, 0.8775, 0.4594], ["Ta", 0.6522, 0.0885, 0.5213], ["Ta", 0.6795, 0.3452, 0.8004], ["O", 0.8175, 0.2548, 0.8112], ["O", 0.035, 0.534, 0.7235], ["O", 0.5098, 0.0013, 0.9618], ["Ta", 0.0423, 0.9283, 0.8585], ["O", 0.301, 0.2827, 0.6143], ["O", 0.8941, 0.6774, 0.6074], ["O", 0.4588, 0.0878, 0.878], ["O", 0.6793, 0.2489, 0.4895], ["O", 0.0624, 0.8149, 0.8114], ["O", 0.2247, 0.4654, 0.7569], ["O", 0.6001, 0.7842, 0.7234], ["O", 0.6987, 0.4967, 0.7754], ["O", 0.5941, 0.7832, 0.9479], ["Zr", 0.7549, 0.8228, 0.9156], ["Ta", 0.9595, 0.0292, 0.7444], ["O", 0.566, 0.6421, 0.8275], ["Zr", 0.0408, 0.0319, 0.5706], ["Ta", 0.2601, 0.2495, 0.5436], ["O", 0.3593, 0.8466, 0.9835], ["O", 0.5645, 0.9653, 0.8068], ["O", 0.7029, 0.0849, 0.6505], ["O", 0.1041, 0.5467, 0.8763], ["O", 0.5477, 0.4788, 0.4932], ["O", 0.2217, 0.2433, 0.7266], ["O", 0.3161, 0.2896, 0.9067], ["O", 0.0182, 0.494, 0.6136], ["O", 0.3911, 0.8195, 0.8432], ["O", 0.746, 0.4608, 0.8521], ["Ta", 0.1279, 0.3648, 0.626], ["O", 0.7396, 0.7868, 0.7923], ["Zr", 0.1718, 0.1892, 0.9139], ["O", 0.4844, 0.0766, 0.612], ["O", 0.8646, 0.3811, 0.4575], ["O", 0.175, 0.5516, 0.9665], ["Ta", 0.4707, 0.248, 0.6113], ["O", 0.8834, 0.0721, 0.5926], ["O", 0.776, 0.03, 0.7488], ["O", 0.2111, 0.0994, 0.56], ["Ta", 0.7323, 0.6252, 0.8212], ["O", 0.666, 0.9644, 0.8917], ["O", 0.9051, 0.6242, 0.7976], ["Ta", 0.2177, 0.5904, 0.7086], ["O", 0.7668, 0.6889, 0.8762], ["O", 0.0735, 0.2438, 0.9618], ["O", 0.7659, 0.4869, 0.5524], ["O", 0.8495, 0.866, 0.9792], ["O", 0.0544, 0.0967, 0.8768], ["O", 0.1751, 0.4002, 0.5595], ["O", 0.9637, 0.0483, 0.8104], ["O", 0.64, 0.2036, 0.5666], ["Zr", 0.4298, 0.8555, 0.7015], ["O", 0.2301, 0.0463, 0.9456], ["Ta", 0.2747, 0.0876, 0.7386], ["O", 0.7038, 0.5624, 0.6407], ["O", 0.0565, 0.2172, 0.6077], ["O", 0.744, 0.5115, 0.9463], ["O", 0.2149, 0.2389, 0.4865], ["Ta", 0.9728, 0.6893, 0.75], ["Ta", 0.6615, 0.911, 0.7632], ["O", 0.0293, 0.3915, 0.7953], ["O", 0.9379, 0.3021, 0.8804], ["O", 0.785, 0.2431, 0.6986], ["Ta", 0.4081, 0.9922, 0.8327], ["O", 0.4261, 0.252, 0.543], ["O", 0.3569, 0.6822, 0.701], ["O", 0.1974, 0.7023, 0.4859], ["O", 0.2283, 0.9647, 0.8329], ["Ta", 0.4692, 0.3408, 0.8897], ["O", 0.0679, 0.8678, 0.5979], ["Ta", 0.9893, 0.2237, 0.828], ["O", 0.7907, 0.0356, 0.4945], ["Ta", 0.2368, 0.8006, 0.8031], ["Ta", 0.1483, 0.6556, 0.9187], ["O", 0.3195, 0.4969, 0.4971], ["Ta", 0.0579, 0.7061, 0.6123], ["Zr", 0.1852, 0.4572, 0.8267], ["O", 0.8478, 0.6768, 0.7086], ["O", 0.0284, 0.3213, 0.678], ["O", 0.0157, 0.0081, 0.5077], ["O", 0.5096, 0.4922, 0.9055], ["O", 0.3445, 0.8736, 0.7624], ["O", 0.9006, 0.8968, 0.8855], ["O", 0.1318, 0.8165, 0.8922], ["O", 0.745, 0.8539, 0.6398], ["O", 0.951, 0.8606, 0.7403], ["O", 0.2191, 0.4599, 0.6683], ["Ta", 0.6028, 0.0933, 0.923], ["O", 0.5596, 0.0066, 0.7189], ["O", 0.0057, 0.7145, 0.9522], ["Zr", 0.8843, 0.1824, 0.6447], ["O", 0.3587, 0.3833, 0.9898], ["O", 0.3317, 0.0085, 0.6903], ["O", 0.9664, 0.0695, 0.6872], ["O", 0.5113, 0.8433, 0.6436], ["O", 0.5418, 0.3197, 0.8342], ["O", 0.7322, 0.0839, 0.963], ["O", 0.8281, 0.3445, 0.6208], ["Zr", 0.4185, 0.6196, 0.8637], ["O", 0.5262, 0.2508, 0.6698], ["O", 0.3564, 0.4463, 0.8498], ["O", 0.3148, 0.6697, 0.9125], ["O", 0.6446, 0.9545, 0.5605], ["O", 0.4008, 0.3465, 0.4429], ["O", 0.6079, 0.2484, 0.7572], ["O", 0.5269, 0.0396, 0.4847], ["O", 0.5054, 0.2428, 0.9504], ["O", 0.3731, 0.1073, 0.7876], ["O", 0.5401, 0.3974, 0.5943], ["O", 0.8917, 0.8519, 0.4569], ["Ta", 0.6394, 0.1684, 0.7047], ["O", 0.6611, 0.2533, 0.8992], ["Zr", 0.7087, 0.7155, 0.6738], ["Zr", 0.7916, 0.3781, 0.9055], ["Ta", 0.0841, 0.355, 0.7358], ["O", 0.0396, 0.5091, 0.4879], ["O", 0.8752, 0.3565, 0.9802], ["O", 0.1565, 0.7118, 0.7513], ["O", 0.2676, 0.6392, 0.8212], ["Ta", 0.8302, 0.5042, 0.6067], ["O", 0.1363, 0.0068, 0.7506], ["Ta", 0.6181, 0.9617, 0.6197], ["O", 0.1552, 0.2768, 0.8446], ["O", 0.1635, 0.6457, 0.57], ["O", 0.1252, 0.6901, 0.666]]}, "structure_after_r2scan": {"lattice_angstrom": [[11.106, 0.0, 0.0], [0.0, 11.106, 0.0], [0.0, 0.0, 31.316]], "sites_fractional": [["Si", 0.9158, 0.9926, 0.4702], ["Ge", 0.2667, 0.2611, 0.4333], ["Si", 0.9735, 0.473, 0.4417], ["Ge", 0.2587, 0.7779, 0.4376], ["Si", 0.4766, 0.9661, 0.4413], ["Ge", 0.7535, 0.2839, 0.437], ["Si", 0.4333, 0.4806, 0.4613], ["Ge", 0.7616, 0.7497, 0.4578], ["Si", 0.1168, 0.3755, 0.3973], ["Ge", 0.3814, 0.111, 0.396], ["Si", 0.1076, 0.8866, 0.3992], ["Ge", 0.3861, 0.6183, 0.4022], ["Si", 0.6108, 0.3899, 0.3945], ["Ge", 0.8818, 0.1162, 0.4047], ["Si", 0.6314, 0.8624, 0.4039], ["Ge", 0.8741, 0.6299, 0.4023], ["Si", 1.0, 0.2441, 0.3557], ["Ge", 0.2413, 0.9954, 0.3536], ["Si", 0.0013, 0.748, 0.356], ["Ge", 0.2475, 0.5028, 0.3556], ["Si", 0.5027, 0.2482, 0.354], ["Ge", 0.744, 0.998, 0.3576], ["Si", 0.5074, 0.7497, 0.3567], ["Ge", 0.7504, 0.5049, 0.3546], ["Si", 0.1223, 0.125, 0.3103], ["Ge", 0.3778, 0.375, 0.3103], ["Si", 0.1223, 0.625, 0.3103], ["Ge", 0.3778, 0.875, 0.3103], ["Si", 0.6223, 0.125, 0.3103], ["Ge", 0.8778, 0.375, 0.3103], ["Si", 0.6223, 0.625, 0.3103], ["Ge", 0.8778, 0.875, 0.3103], ["Si", 0.0027, 0.0, 0.266], ["Ge", 0.2472, 0.25, 0.266], ["Si", 0.0027, 0.5, 0.266], ["Ge", 0.2472, 0.75, 0.266], ["Si", 0.5027, 0.0, 0.266], ["Ge", 0.7472, 0.25, 0.266], ["Si", 0.5027, 0.5, 0.266], ["Ge", 0.7472, 0.75, 0.266], ["Si", 0.1223, 0.375, 0.2216], ["Ge", 0.3778, 0.125, 0.2216], ["Si", 0.1223, 0.875, 0.2216], ["Ge", 0.3778, 0.625, 0.2216], ["Si", 0.6223, 0.375, 0.2216], ["Ge", 0.8778, 0.125, 0.2216], ["Si", 0.6223, 0.875, 0.2216], ["Ge", 0.8778, 0.625, 0.2216], ["Si", 0.0027, 0.25, 0.1773], ["Ge", 0.2472, 0.0, 0.1773], ["Si", 0.0027, 0.75, 0.1773], ["Ge", 0.2472, 0.5, 0.1773], ["Si", 0.5027, 0.25, 0.1773], ["Ge", 0.7472, 0.0, 0.1773], ["Si", 0.5027, 0.75, 0.1773], ["Ge", 0.7472, 0.5, 0.1773], ["Si", 0.1223, 0.125, 0.133], ["Ge", 0.3778, 0.375, 0.133], ["Si", 0.1223, 0.625, 0.133], ["Ge", 0.3778, 0.875, 0.133], ["Si", 0.6223, 0.125, 0.133], ["Ge", 0.8778, 0.375, 0.133], ["Si", 0.6223, 0.625, 0.133], ["Ge", 0.8778, 0.875, 0.133], ["Si", 0.0096, 0.9989, 0.089], ["Ge", 0.2441, 0.2485, 0.0884], ["Si", 0.9976, 0.5081, 0.0908], ["Ge", 0.2503, 0.7459, 0.0855], ["Si", 0.499, 0.0071, 0.0886], ["Ge", 0.7469, 0.2487, 0.0875], ["Si", 0.5003, 0.5046, 0.0883], ["Ge", 0.7407, 0.7504, 0.0871], ["Si", 0.1208, 0.3886, 0.0492], ["Ge", 0.3764, 0.1282, 0.0413], ["Si", 0.1178, 0.8747, 0.0398], ["Ge", 0.4095, 0.6513, 0.0404], ["Si", 0.617, 0.3748, 0.0432], ["Ge", 0.9008, 0.1366, 0.0463], ["Si", 0.6133, 0.8816, 0.0439], ["Ge", 0.8773, 0.629, 0.0434], ["Si", 0.9931, 0.2879, 0.0022], ["Ge", 0.2679, 0.9818, 0.9959], ["Si", 0.9666, 0.7746, 0.9972], ["Ge", 0.2698, 0.5035, 0.0118], ["Si", 0.4654, 0.2859, 0.999], ["Ge", 0.7742, 0.9967, 0.01], ["Si", 0.5099, 0.8657, 0.9788], ["Ge", 0.769, 0.4788, 0.001], ["O", 0.015, 0.2097, 0.7584], ["Zr", 0.6292, 0.3835, 0.5368], ["Ta", 0.1782, 0.5662, 0.5166], ["O", 0.3708, 0.8774, 0.4593], ["Ta", 0.6512, 0.091, 0.5196], ["Ta", 0.6862, 0.3486, 0.8005], ["O", 0.8266, 0.2606, 0.8099], ["O", 0.0387, 0.53, 0.7219], ["O", 0.5165, 0.0088, 0.9628], ["Ta", 0.0519, 0.9327, 0.8621], ["O", 0.3083, 0.2819, 0.6135], ["O", 0.9001, 0.6783, 0.6019], ["O", 0.4656, 0.0927, 0.8785], ["O", 0.6831, 0.2514, 0.4897], ["O", 0.0748, 0.8201, 0.8153], ["O", 0.2316, 0.4697, 0.7551], ["O", 0.6019, 0.7888, 0.7243], ["O", 0.703, 0.4996, 0.7756], ["O", 0.5972, 0.7898, 0.947], ["Zr", 0.7596, 0.8267, 0.9162], ["Ta", 0.9674, 0.0268, 0.7458], ["O", 0.5725, 0.6431, 0.8282], ["Zr", 0.0431, 0.0358, 0.5702], ["Ta", 0.2605, 0.2482, 0.5439], ["O", 0.363, 0.8535, 0.9815], ["O", 0.5709, 0.9701, 0.8067], ["O", 0.7138, 0.0905, 0.651], ["O", 0.1107, 0.5523, 0.8764], ["O", 0.5489, 0.483, 0.4925], ["O", 0.2318, 0.2419, 0.7272], ["O", 0.3241, 0.2951, 0.9072], ["O", 0.0215, 0.4946, 0.6146], ["O", 0.3984, 0.8219, 0.841], ["O", 0.7536, 0.4639, 0.8523], ["Ta", 0.1355, 0.3688, 0.6248], ["O", 0.7414, 0.7893, 0.7929], ["Zr", 0.1785, 0.1971, 0.9154], ["O", 0.4952, 0.0749, 0.6142], ["O", 0.8672, 0.3829, 0.4579], ["O", 0.1841, 0.5545, 0.9664], ["Ta", 0.479, 0.2486, 0.6091], ["O", 0.888, 0.0803, 0.5935], ["O", 0.7866, 0.0295, 0.7505], ["O", 0.2149, 0.0964, 0.5599], ["Ta", 0.7378, 0.6275, 0.8218], ["O", 0.6701, 0.9673, 0.8916], ["O", 0.9082, 0.6285, 0.7944], ["Ta", 0.2217, 0.5942, 0.7079], ["O", 0.7755, 0.693, 0.876], ["O", 0.0753, 0.2489, 0.9624], ["O", 0.7738, 0.4835, 0.5511], ["O", 0.852, 0.8644, 0.98], ["O", 0.0638, 0.1014, 0.878], ["O", 0.1797, 0.4027, 0.5602], ["O", 0.9741, 0.053, 0.8111], ["O", 0.636, 0.2066, 0.5663], ["Zr", 0.4363, 0.8588, 0.7003], ["O", 0.2364, 0.055, 0.9464], ["Ta", 0.285, 0.0849, 0.7386], ["O", 0.7066, 0.5704, 0.6373], ["O", 0.0641, 0.2207, 0.6071], ["O", 0.7486, 0.5153, 0.9465], ["O", 0.2132, 0.2413, 0.4872], ["Ta", 0.9712, 0.6834, 0.7448], ["Ta", 0.6676, 0.9142, 0.7635], ["O", 0.0387, 0.3938, 0.7947], ["O", 0.9428, 0.303, 0.8803], ["O", 0.7922, 0.2466, 0.6999], ["Ta", 0.4157, 0.997, 0.8334], ["O", 0.426, 0.2474, 0.542], ["O", 0.359, 0.6879, 0.6991], ["O", 0.1999, 0.7067, 0.4859], ["O", 0.2381, 0.968, 0.8333], ["Ta", 0.4772, 0.3463, 0.8907], ["O", 0.0706, 0.8727, 0.5983], ["Ta", 0.9977, 0.2276, 0.8283], ["O", 0.7868, 0.0364, 0.4923], ["Ta", 0.242, 0.8051, 0.8018], ["Ta", 0.1538, 0.6586, 0.9202], ["O", 0.3208, 0.5014, 0.4964], ["Ta", 0.0609, 0.7106, 0.6114], ["Zr", 0.1917, 0.4628, 0.8268], ["O", 0.8421, 0.6788, 0.7057], ["O", 0.0383, 0.3193, 0.6778], ["O", 0.0127, 0.0198, 0.5076], ["O", 0.5135, 0.4988, 0.9062], ["O", 0.3495, 0.8806, 0.76], ["O", 0.9057, 0.9026, 0.8862], ["O", 0.1376, 0.8273, 0.8979], ["O", 0.7619, 0.8595, 0.6397], ["O", 0.9613, 0.8578, 0.7408], ["O", 0.2258, 0.4632, 0.6673], ["Ta", 0.6106, 0.0968, 0.9237], ["O", 0.5687, 0.0127, 0.7182], ["O", 0.0077, 0.7118, 0.9531], ["Zr", 0.8932, 0.1876, 0.6466], ["O", 0.3595, 0.3817, 0.99], ["O", 0.3402, 0.0105, 0.6887], ["O", 0.9723, 0.0702, 0.6887], ["O", 0.5343, 0.8389, 0.6444], ["O", 0.5492, 0.3255, 0.8349], ["O", 0.7418, 0.0819, 0.9621], ["O", 0.8326, 0.3487, 0.6225], ["Zr", 0.4227, 0.6253, 0.8637], ["O", 0.536, 0.2589, 0.6676], ["O", 0.3618, 0.4516, 0.8497], ["O", 0.3197, 0.6776, 0.9117], ["O", 0.6544, 0.9597, 0.5605], ["O", 0.401, 0.3475, 0.444], ["O", 0.6116, 0.2534, 0.7567], ["O", 0.5264, 0.0388, 0.4844], ["O", 0.5136, 0.2484, 0.951], ["O", 0.3805, 0.1095, 0.7878], ["O", 0.5421, 0.4007, 0.5922], ["O", 0.8986, 0.8536, 0.4584], ["Ta", 0.6438, 0.176, 0.7042], ["O", 0.6676, 0.2584, 0.8996], ["Zr", 0.7013, 0.7233, 0.6704], ["Zr", 0.7984, 0.382, 0.9067], ["Ta", 0.094, 0.3523, 0.7353], ["O", 0.0424, 0.5121, 0.4872], ["O", 0.8759, 0.3576, 0.9807], ["O", 0.158, 0.7132, 0.7507], ["O", 0.2743, 0.644, 0.8197], ["Ta", 0.8347, 0.5067, 0.6055], ["O", 0.1457, 0.0066, 0.7511], ["Ta", 0.6334, 0.9671, 0.6195], ["O", 0.1622, 0.2824, 0.8451], ["O", 0.1663, 0.6486, 0.5698], ["O", 0.1206, 0.6909, 0.6667]]}, "definitions": "The barrier for holes is the channel's valence edge less the insulator's, and that for electrons is the insulator's conduction edge less the channel's. By our own rule, the glass's valence edge passes over one filled level for every 20 anions, which in oxides usually puts it 0.2 to 0.7 eV under the highest, and with nitrogen can put it further. Its conduction edge passes over up to as many empty levels that are spread over fewer than ten atoms.", "run_times": ["r²SCAN and HSE06 on the channel's crystal in our DFT code (8 atoms): 40 s on 16 vCPUs (AMD EPYC).", "melt, quench and vibrations of the glass with PET-MAD, 6 runs (97 atoms): 1,960 to 2,048 s each on 4 vCPUs (AMD EPYC).", "r²SCAN relaxation of the glass in our DFT code, 6 runs (97 atoms): 258 to 1,275 s each on 16 vCPUs (AMD EPYC, Intel Xeon).", "levels of the glass in our DFT code, once with HSE06 and twice with dielectric-dependent PBE0, 6 runs (97 atoms): 197 to 772 s each on 16 vCPUs (AMD EPYC, Intel Xeon).", "melt and quench of the insulator on the channel with PET-MAD, 10 runs (218 atoms): 694 to 1,165 s each on 16 vCPUs (AMD EPYC, Intel Xeon).", "r²SCAN relaxation of the stack in our DFT code, 10 runs (218 atoms): 186 to 633 s each on 16 vCPUs (AMD EPYC, Intel Xeon)."]}